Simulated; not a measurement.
{"formula": "InGaN2", "space_group": "Pmc2_1", "property": "core-level shift in X-ray photoemission", "of": {"line": "N 1s", "reference": "TiN, in space group 225"}, "method": {"name": "r²SCAN without spin–orbit coupling, with a core electron taken out of one atom in a supercell of 64 atoms, and the valence electrons relaxed (ΔSCF). Our own script subtracts the reference crystal's result", "program": "VASP 6.6.1, with our DFT code and pydefect 0.10.1 for a charged supercell's images", "known_error": "In our tests on 31 lines of mostly covalent crystals with a gap and no oxygen or halogen, it missed the measured shifts by 0.3 eV on average, usually too high, and by about 0.9 in diamond, AlN and ZnS, while in ionic oxides most shifts were about 1 eV too high."}, "notes": ["The hole leaves the supercell charged. The screening part includes a correction of +0.33 eV for its periodic images, with the electrons' permittivity of 6.7 to 6.8 that our DFT code gives in r²SCAN.", "Counted from the valence band's top, as the known error's measurements of such crystals are too, a shift tells as much of that top as of the atom's charge. Counted from the Fermi level, as most spectra are, the line would lie higher by up to that top's real distance from the conduction band. The top is r²SCAN's, whose error differs between kinds of state, so a small shift between two crystals with unlike tops may be the functional's.", "The sites of N are numbered as the structure lists them, and a value without a site is the mean over its atoms.", "A positive shift is a higher binding energy than the reference's. The initial-state part is from the level's depth in the ground state, and the screening part is positive where the hole is screened less well than in the reference. Satellites, vibrations and surfaces are left out.", "The level's depth is from the crystal's own cell, and the screening part from two runs of the supercell with the same settings, with the hole and without. There the hole's atom is a species of its own, and the others may have softer PAW files.", "The reference was calculated at its measured structure."], "values": {"binding_energy_from_the_valence_band_top_eV": 395.48, "binding_energy_shift_eV": -1.69, "initial_state_part_eV": -2.17, "screening_part_eV": 0.48, "binding_energy_from_the_valence_band_top_by_site_eV": {"N1": 395.55, "N2": 395.41}, "binding_energy_shift_by_site_eV": {"N1": -1.62, "N2": -1.76}, "initial_state_part_by_site_eV": {"N1": -2.05, "N2": -2.29}, "screening_part_by_site_eV": {"N1": 0.43, "N2": 0.53}, "counted_from": "the valence band's top", "reference_counted_from": "the Fermi level"}, "structure": {"cell": {"a": 3.344, "b": 5.855, "c": 5.452}, "sites": [["In", "2a", 0, 0.1736, 0], ["Ga", "2b", 0.5, 0.3394, 0.499], ["N", "2a", 0, 0.1838, 0.6014], ["N", "2b", 0.5, 0.3573, 0.1423]], "relaxed_in": "r²SCAN", "starting_structure": "an ordered model of a disordered alloy, made by putting other elements into a structure from the Materials Project or the Crystallography Open Database and relaxing it with the learned potential PET-OMat"}, "ground_state": {"method": "r²SCAN", "program": "our DFT code", "energy_above_hull_meV_per_atom": 33, "magnetic_order": "none"}, "notes_on_the_results": {"notes": ["The remaining notes are on the crystal's structure and ground state.", "At its size, the gap in r²SCAN is typically 20 to 40% too narrow, by our tests, and can be under half the real one."]}, "run_times": {"this_property": ["Our DFT code, r²SCAN DFPT permittivity and Born charges with their ground state (8 atoms, 320 k-points, further k-points of its own for the field's response): 20 s on 16 vCPUs (AMD EPYC).", "pydefect, image-charge correction: 2 s on 4 vCPUs (AMD EPYC).", "Its runs, timed or not, include those on its reference."]}}